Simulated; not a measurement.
{"formula": "Nb2RuSi2", "space_group": "C2/m", "property": "electric field gradients and quadrupole couplings", "method": {"name": "r²SCAN", "program": "dft", "known_error": "In our tests on 74 crystals, 83 quadrupole couplings of various elements lay typically 10% from the measured ones, and within 25% four times in five, though small ones can be far off."}, "notes": ["The gradients are for atoms at rest. Vzz is the tensor's principal value of largest size. A coupling is the size of eQVzz/h, for the isotope's tabulated quadrupole moment Q (Stone, IAEA, INDC(NDS)-0833, 2021). A site's number counts its element's sites in the structure's order."], "caution": "Some of these results are doubtful; see the notes after them.", "values": {"sites": {"Nb1": {"Vzz_1e21_V_per_m2": -3.48, "asymmetry": 0.93, "Vzz_axis": "along a (towards a neighbouring Ru)", "isotope": "93Nb", "quadrupole_coupling_size_MHz": 26.9, "highest_NQR_line_MHz": 4.15}, "Nb2": {"Vzz_1e21_V_per_m2": -5.51, "asymmetry": 0.03, "Vzz_axis": "towards a neighbouring Si", "isotope": "93Nb", "quadrupole_coupling_size_MHz": 42.7, "highest_NQR_line_MHz": 7.11}, "Ru": {"Vzz_1e21_V_per_m2": 3.76, "asymmetry": 0.43, "isotope": "101Ru", "quadrupole_coupling_size_MHz": 41.8, "highest_NQR_line_MHz": 12.1}, "Si1": {"Vzz_1e21_V_per_m2": 2.24, "asymmetry": 0.91}, "Si2": {"Vzz_1e21_V_per_m2": 2.56, "asymmetry": 0.54}}}, "structure": {"cell": {"a": 9.885, "b": 3.825, "c": 9.14, "beta": 118.57}, "sites": [["Nb", "4i", 0.0133, 0, 0.1819], ["Nb", "4i", 0.1871, 0, 0.5989], ["Ru", "4i", 0.2788, 0, 0.13], ["Si", "4i", 0.364, 0, 0.927], ["Si", "4i", 0.4774, 0, 0.618]], "relaxed_in": "r²SCAN", "starting_structure": "a calculated one from the Alexandria database"}, "ground_state": {"method": "r²SCAN", "program": "dft", "energy_above_hull_meV_per_atom": 57, "magnetic_order": "none"}, "notes_on_the_results": {"notes": ["By Löwdin's projections, Nb1's d orbitals hold 4.30 electrons, and dxy + dx²−y² − (dxz + dyz)/2 − dz² is +0.13, with z along the axis of Vzz; Nb2's d orbitals hold 4.34 electrons, and dxy + dx²−y² − (dxz + dyz)/2 − dz² is −0.11, with z along the axis of Vzz. These counts move charge from anions to cations, so they compare only between sites with like neighbours, and to about 0.03 electron. A positive imbalance makes Vzz more positive, but uneven p orbitals, which aren't counted, often outweigh it.", "At Ru, Si1 and Si2, a coarser mesh of k-points may change the gradient by up to a quarter, or by 0.04 × 10²¹ V/m² where it is small.", "Where the asymmetry is near 1, Vzz's sign and axis say little."]}, "run_times": {"this_property": ["r²SCAN single point with electric field gradients, 2 runs (10 atoms): 18 s (1,280 k-points) and 30 s (3,267 k-points) on 16 vCPUs.", "r²SCAN single point (10 atoms, 675 k-points): 11 s on 16 vCPUs (AMD EPYC).", "Together these used 16 vCPU-minutes."]}}